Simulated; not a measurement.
{"formula": "Rb2SnO2", "space_group": "P2_12_12_1", "property": "Seebeck coefficient against doping and temperature", "of": {"carriers": "holes"}, "method": {"name": "Boltzmann equation at a constant relaxation time, on HSE06's bands with spin–orbit coupling, as our own script fitted them to its levels and r²SCAN's", "program": "The DFT code and BoltzTraP2 26.3.1", "known_error": "In our only tests with gaps over 1 eV in r²SCAN, on three oxides and TiCoSb, whose gaps reach 2.2 eV, it fell short of all 14 measured coefficients, typically by a third. Our checks add no k-points between the lines that a note describes, so a value can occasionally be off by several times what they show, above all where many bands cross near an edge, as in a supercell."}, "notes": ["Each mass is that of one parabolic band with as many holes and the same conductivity or Seebeck coefficient.", "The values without an axis are for grains of all orientations side by side.", "While one sign of carrier conducts, the coefficient depends on how the relaxation time changes with energy, and not on its length. The second set of values has scattering in proportion to the density of states, which in doped crystals missed measurements by more, nearly always falling short, and sometimes had the wrong sign.", "The highest power factor is sought among the dopings of 10¹⁷ to 10²¹ per cm³ that give the coefficient the carriers' own sign, and leave the Fermi level within 0.5 eV of the gap.", "Doping only moves the Fermi level in the static crystal's bands, which is crude at 10²¹ per cm³. Phonon drag and polarons are left out, and whether the crystal can be so doped or so heated isn't calculated.", "The remaining notes are on the crystal's structure and ground state.", "The gap in r²SCAN is typically 20 to 30% too narrow, by our tests."], "structure": {"cell": {"a": 5.776, "b": 7.503, "c": 11.277}, "sites": [["Rb", "4a", -0.0092, 0.107, 0.417], ["Rb", "4a", -0.0055, 0.6443, 0.7615], ["Sn", "4a", -0.0056, 0.6105, 0.4421], ["O", "4a", -0.0171, 0.4169, 0.564], ["O", "4a", 0.1527, 0.8028, 0.5475]], "relaxed_in": "r²SCAN", "starting_structure": "a measured one from the Crystallography Open Database"}, "values": {"net_doping_per_cm3": [1e+18, 1e+19, 1e+20, 1e+21], "seebeck_coefficient_microvolt_per_K": {"300 K": [554, 357, 173, 49], "600 K": [648, 450, 257, 93], "900 K": [700, 502, 306, 124]}, "seebeck_coefficient_with_scattering_by_density_of_states_microvolt_per_K": {"300 K": [499, 303, 121, -1], "600 K": [585, 387, 194, 32], "900 K": [639, 441, 245, 70]}, "seebeck_coefficient_by_axis_microvolt_per_K": {"a": {"300 K": [558, 361, 178, 68], "600 K": [668, 470, 278, 124], "900 K": [729, 531, 335, 156]}, "b": {"300 K": [547, 350, 165, 25], "600 K": [627, 429, 233, 50], "900 K": [666, 468, 270, 75]}, "c": {"300 K": [556, 359, 174, 43], "600 K": [642, 444, 249, 73], "900 K": [684, 486, 289, 98]}}, "conductivity_over_relaxation_time_1e18_per_ohm_m_s": {"300 K": [0.016, 0.16, 1.5, 10], "600 K": [0.013, 0.13, 1.2, 8.7], "900 K": [0.0097, 0.097, 0.94, 7.3]}, "conductivity_over_relaxation_time_by_axis_1e18_per_ohm_m_s": {"a": {"300 K": [0.018, 0.18, 1.7, 14], "600 K": [0.016, 0.16, 1.5, 13], "900 K": [0.014, 0.14, 1.3, 12]}, "b": {"300 K": [0.016, 0.16, 1.5, 8.3], "600 K": [0.012, 0.12, 1.1, 6.3], "900 K": [0.0079, 0.078, 0.75, 4.7]}, "c": {"300 K": [0.013, 0.13, 1.3, 8.5], "600 K": [0.011, 0.1, 1.0, 6.8], "900 K": [0.0077, 0.077, 0.74, 5.3]}}, "fermi_level_below_the_valence_band_top_eV": {"300 K": [-0.1, -0.04, 0.03, 0.18], "600 K": [-0.27, -0.15, -0.02, 0.15], "900 K": [-0.46, -0.28, -0.1, 0.12]}, "conductivity_mass_in_electron_masses": {"300 K": [1.8, 1.8, 1.9, 2.8], "600 K": [2.2, 2.3, 2.3, 3.2], "900 K": [2.9, 2.9, 3.0, 3.9]}, "seebeck_mass_in_electron_masses": {"300 K": [1.6, 1.6, 1.6, 1.7], "600 K": [1.7, 1.7, 1.7, 1.7], "900 K": [1.7, 1.7, 1.7, 1.6]}, "highest_power_factor_over_relaxation_time_1e10_W_per_m_K2_s": {"300 K": 4.6, "600 K": 9.9, "900 K": 13}, "doping_at_that_power_factor_per_cm3": {"300 K": 1e+20, "600 K": 3e+20, "900 K": 5e+20}, "seebeck_coefficient_at_that_power_factor_microvolt_per_K": {"300 K": 146, "600 K": 165, "900 K": 179}, "gap_of_these_bands_eV": 3.02}, "ground_state": {"method": "r²SCAN", "program": "dft", "energy_above_hull_meV_per_atom": 0, "magnetic_order": "none"}, "notes_on_the_results": {"notes": ["The bands are r²SCAN's, corrected by a fit to HSE06's own levels at 35 k-points. Near the edges the fit misses a point that is left out of it by about 4 meV, on average.", "The bands have a gap of 3.02 eV, against a gap of 2.54 eV in r²SCAN with spin–orbit coupling.", "Within 0.3 eV of their top, the valence bands have maxima at Γ (one valley), at the zone-boundary point k = (0, 0, 0.5) (one valley, in one spin–orbit branch, 0.14 eV lower) and at the zone-boundary point k = (0, 0.5, 0) (one valley, in one spin–orbit branch, 0.24 eV lower). Here k is in the reciprocal axes of the conventional cell. Valleys with a barrier of under 15 meV between them count as one. Where the coupling parts the spins, a valley that is named for a point may lie beside it. Where two bands cross, the interpolation can make the crossing look like a valley.", "The sums count the calculated bands' states within 1.2 eV of the band edges, with BoltzTraP2's limit on the Fermi function's argument (fd._FD_XMAX) set to 60. For the second set, our script finds the mean squared velocity at each energy in bins of 0.005 meV, on up to eight randomly shifted k-meshes.", "BoltzTraP2 interpolated the bands from 432 k-points that symmetry leaves distinct, and misses further points near the edges by about 1 meV. The crystal's lattice planes lie up to 11.3 Å apart, so each k-point near a band edge was put on a line of 16 across the zone, at right angles to those planes. As a check, the sums were repeated with lines of half as many, and with a Fourier series that is smoother from one line to the next, each time with other random shifts. That changes the given tables of Seebeck coefficients and conductivities by 4% or less, with a coefficient's size taken as at least 86 μV/K and at most 500."]}, "run_times": {"this_property": ["r²SCAN+SOC single point with band energies, 6 runs (20 atoms, 16 k-points): from 28 s (bands at 5 k-points) to 2.9 min (bands at 71 k-points) on 16 vCPUs, summing to 6.0 min.", "Gaussian-process model of a hybrid's correction to the bands, 3 runs: 1 to 2 s each on 4 vCPUs (AMD EPYC), summing to 5 s.", "HSE06+SOC single point with band energies, 3 runs (20 atoms, 8 k-points, light settings): from 3.7 min to 5.0 min (both of those: bands at 9 k-points) on 32 vCPUs (Intel Xeon), summing to 14 min.", "r²SCAN+SOC single point with band energies, 4 runs (20 atoms, 16 k-points): from 2.1 min (bands at 86 k-points) to 14 min (bands at 85 k-points) on 16 vCPUs (Intel Xeon), summing to 24 min.", "BoltzTraP2, band interpolation and Boltzmann transport, 3 runs (20 atoms, 20 bands): from 15 s (234 irreducible k-points) to 22 s (432 irreducible k-points) on 4 vCPUs (AMD EPYC), summing to 54 s.", "BoltzTraP2, band interpolation and search for valleys (20 atoms, 20 bands, 97 irreducible k-points): 3 s on 4 vCPUs (AMD EPYC).", "Together these used 15 vCPU-hours."]}}